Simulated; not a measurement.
{"formula": "ScN", "space_group": "Fm-3m", "property": "relaxed structure and ground state", "method": {"name": "PBEsol", "program": "VASP 6.6.1", "in_general": "The crystal is relaxed with density functional theory in VASP, a plane-wave PAW code, using PBEsol, a GGA functional, with spin. DFT starts from a learned potential's guess (PET-MAD or PET-OMat) where that lies near the starting structure, and from the starting structure too where the guess goes far. A few collinear magnetic orders are tried wherever a moment survives, and the relaxation keeps the starting symmetry unless such an order lowers it. All this is at 0 K, for perfectly ordered crystals, without zero-point energy, spin–orbit coupling, a Hubbard U or long-range dispersion forces. VASP gives the energies, forces and stresses, and our own optimiser moves the atoms and the cell, with the stress corrected for the finite cutoff."}, "values": {"volume_Å3_per_atom": 11.13, "density_g_per_cm3": 4.4, "formation_energy_eV_per_atom": -2.086, "band_gap_eV": 0.0, "magnetic_order": "none"}, "structure": {"cell": {"a": 4.466}, "sites": [["Sc", "4a", 0, 0, 0], ["N", "4b", 0.5, 0.5, 0.5]], "relaxed_in": "PBEsol", "starting_structure": "a measured one from the Crystallography Open Database", "before_relaxation": {"space_group": "Fm-3m", "cell": {"a": 4.5}, "sites": [["Sc", "4a", 0, 0, 0], ["N", "4b", 0.5, 0.5, 0.5]]}}, "measured": ["Measured at an unlisted temperature: a = 4.500 Å (Schuster and Bauer, Journal of the Less-Common Metals 109, 345, 1985; COD 1539297). The relaxed volume is 2.2% smaller."], "notes_on_the_results": {"notes": ["Relaxed ScN: space group Fm-3m, 2 atoms in the primitive cell, 11.13 Å³ per atom, 4.40 g/cm³", "Neighbours: Sc has 6 N at 2.23 Å and 12 Sc at 3.16 Å [ScN₆ octahedron]. N has 6 Sc at 2.23 Å.", "Formation energy: −2.086 eV per atom, from hcp Sc (space group P6_3/mmc) and N₂ molecules.", "Magnetism: no moments. No lower state came from starting with parallel spins.", "Band gap (PBEsol): none, as the valence and conduction bands overlap, by at least 0.16 eV. The density of states at the Fermi level, averaged over about 0.1 eV, is 0.03 per eV per atom."]}, "run_times": {"this_calculation": ["VASP, PBEsol single point, 3 runs (2 atoms, light settings): from 11 s (6×6×6 k-mesh, spin-polarised) to 19 s (12×12×12 k-mesh, spin-polarised) on 16 vCPUs (AMD EPYC), summing to 43 s.", "The learned potential PET-OMat, finite-difference Hessian to precondition DFT's relaxation, 2 runs (2 atoms): 7 to 10 s each on 4 vCPUs (Intel Xeon).", "VASP, PBEsol relaxation, 2 runs (2 atoms, 3 steps): 26 s (17×17×17 k-mesh) and 35 s (13×13×13 k-mesh) on 16 vCPUs.", "VASP, PBEsol single point with band energies (2 atoms, 2,000 k-points, bands at 693 k-points): 18 s on 16 vCPUs (AMD EPYC).", "Together these used 34 vCPU-minutes."]}}